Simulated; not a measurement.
{"formula": "Cs2AgLuCl6", "space_group": "Fm-3m", "property": "refractive index and optical absorption", "method": {"name": "r²SCAN+rVV10 by independent particles, moved to HSE06's gap, without excitons, local fields, phonons or spin–orbit coupling", "program": "dft", "known_error": "In our tests on 54 crystals with direct gaps over 1.2 eV, it missed the refractive index measured below the gap by 3% on average, while Abbe numbers were about a quarter too high, and absorption near the edge was often only half the measured."}, "notes": ["The onsets rest on HSE06's gap, which is too narrow in such halides, and leave out excitons, which lower a real edge and so take back part of that error. In our tests on five, that gap lay from 1.5 eV under the measured edge of absorption to 0.3 above it.", "The remaining notes are on the crystal's structure and ground state.", "r²SCAN+rVV10 puts Cu's and Ag's filled d levels too high, so such a compound's gap is typically 1 to 2 eV too narrow, and can close."], "values": {"refractive_index_at_long_wavelengths": 1.76, "electronic_permittivity": 3.08, "refractive_index_at_589_nm": 1.78, "abbe_number": 43, "onset_of_direct_absorption_at_1_per_μm_eV": 5.82, "onset_above_band_gap_eV": 0.58, "onset_of_direct_absorption_at_10_per_μm_eV": 6.1, "direct_absorption_at_589_nm_per_μm": 0, "efficiency_of_an_ideal_solar_cell_0.5_μm_thick_by_direct_absorption_percent": 0.0}, "structure": {"cell": {"a": 10.534}, "sites": [["Cs", "8c", 0.25, 0.25, 0.25], ["Ag", "4a", 0, 0, 0], ["Lu", "4b", 0.5, 0.5, 0.5], ["Cl", "24e", 0.2563, 0, 0]], "relaxed_in": "r²SCAN+rVV10", "starting_structure": "a calculated one from the Materials Project"}, "ground_state": {"method": "r²SCAN+rVV10", "program": "dft", "energy_above_hull_meV_per_atom": 0, "magnetic_order": "none"}, "notes_on_the_results": {"notes": ["Every transition is moved up by 1.09 eV, which makes the least direct gap 5.79 eV, as in HSE06. The band gap in HSE06 is 5.24 eV, and without phonons nothing is absorbed between the two.", "The transition across r²SCAN+rVV10's least direct gap, at Γ, is forbidden or nearly so: its Kane energy 2|p|²/m is under 0.01 eV. The first transition at that point whose mean Kane energy is 1 eV or more lies 0.87 eV higher.", "Up to 13 eV, the mean ε₂, smoothed by 0.1 eV, has peaks of 1.5 at 6.3 eV, 5.2 at 7.8 eV, 3.8 at 9.0 eV and 3.2 at 10.9 eV."]}, "run_times": {"this_property": ["HSE06 single point with band energies (10 atoms, 16 k-points, bands at 2 k-points): 16 s on 16 vCPUs (Intel Xeon).", "r²SCAN+rVV10 single point with independent-particle optics (10 atoms, 4×4×4 k-mesh, 109 bands, k·p interpolation between the k-points): 43 s on 4 vCPUs (Intel Xeon).", "r²SCAN+rVV10 single point with independent-particle optics (10 atoms, 4×4×4 k-mesh, 1 k-point for the optics, 34 empty bands): 25 s on 4 vCPUs (Intel Xeon).", "Together these used 8.8 vCPU-minutes."]}}